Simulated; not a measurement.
{"formula": "C10H15AuClOP", "space_group": "P-1", "property": "orbital make-up of the electronic states", "method": {"name": "r²SCAN+rVV10, with Löwdin's projections of the states", "program": "our DFT code", "known_error": "In our tests on 61 crystals, our DFT code and VASP agreed within 0.05 eV on a centre and 1 point on a share nine times in ten, but another choice of orbitals often changes a share by 10 to 60% of itself, and typically moves a centre by 0.1 eV, or by 0.3 for an early metal's d and 0.7 for a metal's p."}, "notes": ["Our DFT code projects the states on free atoms' orbitals, made orthogonal by Löwdin's method, and our own script averages over energy, so counts and shares are approximate.", "A shell's centre is the mean energy of the middle 80% of its filled states, over all its element's atoms, and its marks are the means around their 10% and 90% points. Its count includes its share of the bonds, so a formally empty shell has one too.", "What a shell has below the lowest energy that is counted, as in the 2s bands of N, O and F, is left out, so its count can be short.", "Energies are from the valence-band top, and states are counted down to −12 eV. A shell may have gaps between its marks, so its centre is a mean and needn't be a level. Weight in a distant band can pull a mark far out, and the centre too.", "The shares of the highest filled and the lowest empty state are means over any states that are degenerate with them. Those within 0.3 eV can differ, since a flatter band nearby can outweigh that state.", "The rest of the states lies in shells that aren't named, such as most elements' outer s, or in no orbital, as between the atoms. Most metals' empty p shells aren't projected on, so their neighbours' counts and shares take in part of that weight.", "These states are calculated without spin–orbit coupling, which would split Au 5d.", "The remaining notes are on the crystal's structure and ground state.", "In a crystal of molecules, the gap in r²SCAN+rVV10 was typically 35 to 45% narrower than by G₀W₀ in our tests."], "values": {"filled_shells": {"Au 5d": {"electrons_per_atom": 9.6, "centre_eV": -2.16, "lower_mark_eV": -4.1, "upper_mark_eV": -1.0}, "H 1s": {"electrons_per_atom": 0.6, "centre_eV": -4.73, "lower_mark_eV": -8.7, "upper_mark_eV": -2.5}, "C 2p": {"electrons_per_atom": 3.0, "centre_eV": -4.22, "lower_mark_eV": -8.3, "upper_mark_eV": -1.1}, "P 3p": {"electrons_per_atom": 2.3, "centre_eV": -4.61, "lower_mark_eV": -8.1, "upper_mark_eV": -0.9}, "O 2p": {"electrons_per_atom": 4.9, "centre_eV": -4.62, "lower_mark_eV": -8.9, "upper_mark_eV": -1.6}, "Cl 3p": {"electrons_per_atom": 5.6, "centre_eV": -2.04, "lower_mark_eV": -4.2, "upper_mark_eV": -0.8}}, "shares_within_0.3_eV_of_the_valence_band_top_percent": {"C 2p": 24, "Au 5d": 23, "Cl 3p": 12, "P 3p": 11, "O 2p": 3, "H 1s": 1, "the rest": 26}, "shares_within_0.3_eV_of_the_conduction_band_bottom_percent": {"C 2p": 58, "P 3p": 9, "H 1s": 3, "Au 5d": 2, "Cl 3p": 2, "O 2p": 1, "the rest": 26}, "shares_of_the_highest_filled_state_percent": {"C 2p": 26, "Au 5d": 22, "P 3p": 11, "Cl 3p": 10, "O 2p": 3, "H 1s": 1, "the rest": 27}, "shares_of_the_lowest_empty_state_percent": {"C 2p": 72, "P 3p": 8, "O 2p": 1, "H 1s": 1, "Au 5d": 1, "the rest": 17}}, "structure": {"cell": {"a": 6.242, "b": 9.772, "c": 9.784, "alpha": 94.86, "beta": 91.6, "gamma": 105.41}, "sites": [["Au", "2i", 0.2142, 0.0369, 0.1288], ["H", "2i", 0.0422, 0.7677, 0.253], ["H", "2i", 0.0004, 0.4827, 0.2996], ["H", "2i", 0.0451, 0.3938, 0.049], ["H", "2i", 0.119, 0.7483, 0.4993], ["H", "2i", 0.206, 0.8195, 0.842], ["H", "2i", 0.2104, 0.4885, 0.4277], ["H", "2i", 0.2649, 0.6067, 0.2979], ["H", "2i", 0.2864, 0.3399, 0.0067], ["H", "2i", 0.2888, 0.1573, 0.8205], ["H", "2i", 0.3063, 0.5221, 0.0555], ["H", "2i", 0.3975, 0.4728, 0.7652], ["H", "2i", 0.4168, 0.6552, 0.8092], ["H", "2i", 0.4436, 0.5926, 0.6368], ["H", "2i", 0.4787, 0.1331, 0.4036], ["H", "2i", 0.4487, 0.8883, 0.3499], ["C", "2i", 0.0278, 0.2213, 0.5334], ["C", "2i", 0.0704, 0.2096, 0.6714], ["C", "2i", 0.1743, 0.1932, 0.4363], ["C", "2i", 0.1788, 0.4983, 0.319], ["C", "2i", 0.2224, 0.4127, 0.0749], ["C", "2i", 0.2572, 0.1688, 0.7131], ["C", "2i", 0.2674, 0.3941, 0.226], ["C", "2i", 0.364, 0.1545, 0.4788], ["C", "2i", 0.4048, 0.1424, 0.6169], ["C", "2i", 0.4829, 0.5814, 0.7441], ["P", "2i", 0.1219, 0.2092, 0.2572], ["O", "2i", 0.1378, 0.7994, 0.7473], ["Cl", "2i", 0.3175, 0.8342, 0.0383]], "relaxed_in": "r²SCAN+rVV10", "starting_structure": "a measured one from the Crystallography Open Database"}, "ground_state": {"method": "r²SCAN+rVV10", "program": "our DFT code", "energy_above_hull_meV_per_atom": 91, "magnetic_order": "none"}, "notes_on_the_results": {"notes": ["The remaining notes are on the crystal's structure and ground state.", "Its volume ends 6% smaller than in the measured structure from which it began. The calculation leaves out thermal and zero-point expansion."]}, "run_times": {"this_property": ["Our DFT code, r²SCAN+rVV10 single point with density of states (58 atoms, 36 k-points, 324-point k-mesh for the density of states): 2.5 min on 16 vCPUs (Intel Xeon)."]}}